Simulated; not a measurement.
{"formula": "InTiMoO6", "space_group": "P4_2nm", "property": "orbital make-up of the electronic states", "method": {"name": "r²SCAN+U (U = 1.4 eV on Ti and 2.7 eV on Mo), with Löwdin's projections of the states", "program": "our DFT code", "known_error": "In our tests on eleven compounds of Cr to Ni, VASP's U, which acts on other orbitals than our DFT code's, gave the d states 1 to 9 points more of the valence edge, in one made the lowest empty state another band's, and moved the d states' centre up by up to 0.4 eV and the anion's p down by up to 0.6 in the five where those were compared, while another choice of orbitals often changes a share by 10 to 60% of itself."}, "notes": ["Our DFT code projects the states on free atoms' orbitals, made orthogonal by Löwdin's method, and our own script averages over energy, so counts and shares are approximate.", "A shell's centre is the mean energy of the middle 80% of its filled states, over all its element's atoms, and its marks are the means around their 10% and 90% points. Its count includes its share of the bonds, so a formally empty shell has one too.", "What a shell has below the lowest energy that is counted, as in the 2s bands of N, O and F, is left out, so its count can be short.", "Energies are from the valence-band top, and states are counted down to −12 eV, or −17 for In 5s. A shell may have gaps between its marks, so its centre is a mean and needn't be a level. Weight in a distant band can pull a mark far out, and the centre too.", "The U lowers the filled states of the shell that it acts on and raises the empty ones, so these figures depend on its size.", "The shares of the highest filled and the lowest empty state are means over any states that are degenerate with them. Those within 0.3 eV can differ, since a flatter band nearby can outweigh that state.", "The rest of the states lies in shells that aren't named, such as most elements' outer s, or in no orbital, as between the atoms. Most metals' empty p shells aren't projected on, so their neighbours' counts and shares take in part of that weight.", "These states are calculated without spin–orbit coupling, which would split In 5p.", "The remaining notes are on the crystal's structure and ground state.", "The gap in r²SCAN+U may be too narrow, but a U on Mo or W can also open a gap in a crystal that is really a metal.", "r²SCAN+U can choose the wrong magnetic order, or give one to a crystal that really has none.", "A U can give moments to a compound with one d electron that really has none, as it does the metal SrVO₃, and VO₂, whose ions really pair."], "caution": "The crystal's structure or ground state is in some doubt; see the notes after the results.", "values": {"filled_shells": {"In 5s": {"electrons_per_atom": 0.5, "centre_eV": -5.73, "lower_mark_eV": -6.9, "upper_mark_eV": -2.1}, "In 5p": {"electrons_per_atom": 0.6, "centre_eV": -4.33, "lower_mark_eV": -5.9, "upper_mark_eV": -2.0}, "Ti 3d": {"electrons_per_atom": 1.8, "centre_eV": -3.86, "lower_mark_eV": -5.7, "upper_mark_eV": -1.9}, "Mo 4d": {"electrons_per_atom": 3.4, "centre_eV": -4.08, "lower_mark_eV": -6.2, "upper_mark_eV": -0.3}, "O 2p": {"electrons_per_atom": 4.9, "centre_eV": -3.11, "lower_mark_eV": -5.5, "upper_mark_eV": -1.2}}, "shares_within_0.3_eV_of_the_valence_band_top_percent": {"Mo 4d": 51, "O 2p": 38, "Ti 3d": 4, "In 5s": 3, "In 5p": 1, "the rest": 3}, "shares_within_0.3_eV_of_the_conduction_band_bottom_percent": {"Mo 4d": 54, "O 2p": 21, "Ti 3d": 20, "In 5s": 1, "In 5p": 1, "the rest": 3}, "shares_of_the_highest_filled_state_percent": {"Mo 4d": 49, "O 2p": 41, "In 5s": 3, "Ti 3d": 3, "In 5p": 1, "the rest": 3}, "shares_of_the_lowest_empty_state_percent": {"Mo 4d": 55, "Ti 3d": 23, "O 2p": 17, "In 5p": 2, "In 5s": 1, "the rest": 3}}, "structure": {"cell": {"a": 4.676, "c": 9.444}, "sites": [["In", "2a", 0, 0, 0], ["Ti", "2a", 0, 0, 0.339], ["Mo", "2a", 0, 0, 0.6665], ["O", "4c", 0.1833, 0.1833, 0.498], ["O", "4c", 0.2079, 0.2079, 0.8224], ["O", "4c", 0.2119, 0.2119, 0.1785]], "relaxed_in": "r²SCAN+U (U = 1.4 eV on Ti and 2.7 eV on Mo)", "starting_structure": "a calculated one from the Alexandria database"}, "ground_state": {"method": "r²SCAN+U", "program": "our DFT code", "energy_above_hull_meV_per_atom": 30, "magnetic_order": "antiferromagnetic"}, "notes_on_the_results": {"notes": ["The remaining notes are on the crystal's structure and ground state.", "The electrons with a U may settle in several states, and this is the lowest that a search found in this cell."]}, "run_times": {"this_property": ["Our DFT code, r²SCAN+U single point with density of states (36 atoms, 4×4×4 k-mesh, 9×9×9 k-mesh for the density of states, spin-polarised): 5.0 min on 16 vCPUs (AMD EPYC)."]}}